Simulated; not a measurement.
{"formula": "Rb3YF6", "space_group": "I4/mmm", "property": "band gap", "method": {"name": "HSE06, without phonons or spin–orbit coupling, but for the values that name the coupling", "program": "dft"}, "notes": ["Coordinates of k are in the reciprocal axes of the conventional cell.", "The remaining notes are on the crystal's structure and ground state.", "A real form can lie above another if it is made at high pressure or temperature. DFT can also misrank two forms, as r²SCAN puts rutile above anatase, and hcp Co above bcc."], "structure": {"cell": {"a": 6.993, "c": 9.604}, "sites": [["Rb", "2a", 0, 0, 0], ["Rb", "4d", 0, 0.5, 0.25], ["Y", "2b", 0, 0, 0.5], ["F", "4e", 0, 0, 0.2707], ["F", "8j", 0.1927, 0.5, 0]], "relaxed_in": "r²SCAN", "starting_structure": "a calculated one from the Materials Project"}, "values": {"band_gap_eV": 7.0, "gap_type": "direct", "valence_top_at": "Γ", "conduction_bottom_at": "Γ", "least_direct_gap_eV": 7.0, "band_gap_with_spin_orbit_eV": 6.97}, "ground_state": {"method": "r²SCAN", "program": "dft", "energy_above_hull_meV_per_atom": 113, "band_gap_eV": 5.76, "magnetic_order": "none"}, "notes_on_the_results": {"notes": ["The valence bands are as high at the zone-boundary point k = (0, 0, 1), to within 0.01 eV.", "The gap with spin–orbit coupling is HSE06's, less the 0.03 eV that the coupling takes from the gap in r²SCAN on this structure.", "The remaining notes are on the crystal's structure and ground state.", "Another structure of this formula, one built by analogy with a form of K₃YF₆, in space group P2_1/c, lies 103 meV per atom below the crystal."], "on_the_method": {"known_error": "In our tests on 19 halides to which it gave over 6 eV, HSE06 was 2 eV narrower than the measured gap on average."}}, "run_times": {"this_property": ["HSE06 single point with band energies (10 atoms, 3×3×3 k-mesh, bands at 5 k-points): 18 s on 16 vCPUs (Intel Xeon).", "r²SCAN+SOC single point with band energies (10 atoms, 75 k-points, with a search for the band edges over many further k-points): 9 s on 16 vCPUs (AMD EPYC).", "Together these used 7.2 vCPU-minutes.", "Of these, the runs added for a study of the band edges with spin–orbit coupling (methods run: r²SCAN+SOC) used 2.4 vCPU-minutes.", "A calculation may also rest on runs that weren't added for it."]}}